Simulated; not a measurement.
{"formula": "LiTlNd2Mo4O16", "space_group": "C2/c", "property": "point defect", "of": {"defect": "Pb on Tl's site"}, "method": {"name": "HSE06 supercell at one k-point, with the atoms held where r²SCAN left them after a search in PBEsol, and corrected for its size", "program": "VASP 6.6.1, with our DFT code for the band gap and the permittivities, and pydefect 0.10.1 for the correction"}, "notes": ["Charges from +1 to −1 were calculated, in a supercell of 144 atoms whose images lie 10.3 Å apart. There, at one mean-value k-point, away from Γ, VASP relaxed twelve defect structures with PBEsol, and then, with r²SCAN, the best at each charge that the defect held. A relaxation stops, often at its first step in the second functional, once it is predicted to gain under 4 meV more in the first or 8 meV in the second, and that gain is counted. One that runs out of steps may have up to 50 meV left. The size correction (after Kumagai and Oba) uses a static permittivity of 11.8 to 16.1 by axis.", "Only the nearest neighbours are listed, so longer bonds may be left out.", "In such a compound of Mo and Tl, HSE06's gap may be too wide as well as too narrow, and the levels' depths err with it.", "The remaining notes are on the crystal's structure and ground state.", "Nd is calculated as trivalent, with its 4f electrons held in the core, so their moment and levels are left out. Its PAW file is pslibrary's, regenerated with an added f projector that was set by agreement with VASP.", "The gap in r²SCAN is usually too narrow, but the 4f levels that are left out, above all Pr's and Tb's, can really lie inside a wide gap, and make the real one narrower still.", "The ground state's values with spin–orbit coupling are our DFT code's without it, plus the changes that VASP finds in r²SCAN, since our DFT code can't add it with our PAW files that hold 4f electrons in the core."], "values": {"host_band_gap_eV": 3.81, "stable_charges": [1, 0], "further_charges_may_be_stable": true, "transition_levels": [{"charges": "+1/0", "above_valence_band_eV": 3.02, "below_conduction_band_eV": 0.8}]}, "structure": {"cell": {"a": 5.331, "b": 12.956, "c": 19.656, "beta": 93.43}, "sites": [["Li", "4e", 0, 0.1848, 0.25], ["Tl", "4e", 0, 0.4649, 0.25], ["Nd", "8f", -0.0001, 0.3536, 0.0337], ["Mo", "8f", 0.0127, 0.2474, 0.6495], ["Mo", "8f", 0.0168, 0.0621, 0.0929], ["O", "8f", 0.1024, 0.0936, 0.3298], ["O", "8f", 0.1263, 0.3635, 0.8296], ["O", "8f", 0.1509, 0.1658, 0.0431], ["O", "8f", 0.1704, 0.2611, 0.5694], ["O", "8f", 0.2222, 0.044, 0.6022], ["O", "8f", 0.231, 0.2119, 0.715], ["O", "8f", 0.235, 0.1561, 0.8651], ["O", "8f", 0.2452, 0.4802, 0.5401]], "relaxed_in": "r²SCAN", "starting_structure": "a calculated one from the Materials Project"}, "ground_state": {"method": "r²SCAN", "program": "our DFT code", "energy_above_hull_meV_per_atom": 0, "magnetic_order_without_4f_moments": "none"}, "notes_on_the_results": {"notes": ["VASP then ran HSE06 on two of the defect's structures and on the perfect cell, with the atoms held. Those are the states that were stable in r²SCAN or might become so, and the hybrid hasn't tested any other charge. The valence-band top is the perfect cell's highest level, moved by r²SCAN's step from its k-point to the true top, and the gap of 3.8 eV is HSE06's by our DFT code. These values leave out spin–orbit coupling, which hardly changes the ground state's gap. The 4f electrons of Nd are held in the core, so any band edge, level or trapping that they would bring is left out.", "As the Fermi level rises through the gap, the defect's charge goes from +1 to 0. (+1/0) lies 3.02 eV above the valence-band top and 0.80 eV below the conduction-band bottom. No negative state was found to be stable in the gap (but no starting structure put a second electron into the first one's distortion).", "Counting from the valence-band top, the study from r²SCAN's energies, in the same gap, has (+1/0) at 2.59 eV. That study's energy at a charge of 0 isn't plain r²SCAN's, whose self-interaction tends to spread a carrier. The trapped electron's energy is taken from its orbital, as calculated in the same structure without that carrier.", "At a charge of +1, it has 7 O at 2.52 to 2.91 Å, where Tl had 10 O at 2.77 to 3.18 Å (of which 3 O are now 3.46 to 3.58 Å away), and lies 0.5 Å off the site. At a charge of 0, with one unpaired electron and 84% of the atoms' spin on one Mo, it has 7 O at 2.44 to 2.85 Å, where Tl had 10 O at 2.77 to 3.18 Å (of which 3 O are now 3.50 to 3.64 Å away), and lies 0.5 Å off the site.", "With self-interaction taken out, the study in r²SCAN traps an electron 1.22 eV from the conduction-band bottom, at a charge of 0. Methods can differ by half an eV or more on such a carrier, even on one structure.", "Spin–orbit coupling is left out, and could move a level in the 6p shell of Pb by half an eV or more, though hardly one in its 6s shell. At a charge of −1 the extra electrons spread widely from each of the search's usual starting structures that settled in PBEsol, whose conduction band lies too low. A DX centre isn't ruled out."], "on_the_method": {"known_error": "Twenty donors' levels were 0.13 eV from measured ones on average, but the eight deeper than 0.1 eV were 0.3 off and the worst 1.2."}}, "run_times": {"this_property": ["Our DFT code, r²SCAN single point, 2 runs (48 atoms): 14 s (20 k-points) and 26 s (75 k-points) on 16 vCPUs (Intel Xeon).", "Our DFT code, HSE06 single point with band energies (48 atoms, 12 k-points, bands at 2 k-points): 4.5 min on 32 vCPUs (Intel Xeon).", "Our DFT code, r²SCAN single point with band energies (48 atoms, 45 k-points, bands at 4 k-points): 31 s on 16 vCPUs (Intel Xeon).", "Our DFT code, r²SCAN DFPT Γ-point phonons, permittivity and Born charges with their ground state (48 atoms, 20 k-points, 72-point k-mesh for the field's response in a reduced basis): 1.8 h on 16 vCPUs (Intel Xeon).", "pydefect, finite-size charge corrections, 21 runs: 2 to 12 s each on 4 vCPUs, summing to 88 s.", "Its runs, timed or not, include those on the perfect crystal, and the semilocal search for the defect's structures."]}}